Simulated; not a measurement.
{"formula": "Ca2NpHfN4", "space_group": "P2/m", "property": "relaxed structure and formation energy", "method": {"name": "r²SCAN", "program": "dft", "known_error": "On compounds of Pa to Cm in our tests, with or without rVV10, it missed over 50 measured formation enthalpies by 0.07 to 0.08 eV per atom and 147 volumes by 2.2% on average."}, "notes": ["A learned potential took the relaxation's first steps, and DFT finished it. No distortion of lower symmetry was looked for, except any that an order of spins or orbitals brings, so the crystal may be unstable against one.", "The values with spin–orbit coupling rest on a further run, with no atom moved and the spins started along c. All the others leave it out. With Pa to Cm we haven't tested the coupling's effect on the formation energy against measurement, and it can differ much between functionals and between programs.", "The hull is built from a list of measured and predicted phases of these elements, in the same method. Most of those were relaxed by a learned potential and then loosely by DFT, which in a few left the potential's cell as it was.", "In our tests the cohesive energies of 22 transition metals missed by 0.4 eV per atom on average, and a compound carries its elements' errors in proportion.", "In our tests the cohesive energies of Th to Cm missed by up to 1 eV per atom.", "A label such as Ca1 counts that element's sites, in the structure's order.", "Through its 6 N, Ca1 shares edges with 6 Ca, 4 Np and 2 Hf, and corners with 6 Hf. Through its 6 N, Ca2 shares edges with 6 Ca, 2 Np and 4 Hf, and corners with 6 Np. Through its 6 N, Np shares edges with 6 Ca, 2 Np and 4 Hf, and corners with 6 Ca. Through its 6 N, Hf shares edges with 6 Ca, 4 Np and 2 Hf, and corners with 6 Ca.", "Our list of phases has no other structure of this formula, so none was compared.", "A partly filled 5f shell has several states in r²SCAN, and a calculation can end in one that is up to 0.1 eV per atom above the lowest, with another gap and another ranking of the magnetic orders. In our tests, r²SCAN's volumes for metals with moments on uranium, plutonium or americium ran from 6% too small to 15% too large.", "The moments on neptunium are the spins alone, without the orbital moment, which opposes the spin and is usually as large or larger. The real moments on neptunium, and their order, may be quite different, and in many such metals they vanish.", "Neptunium has no stable isotope, so this crystal is radioactive.", "r²SCAN can give a metal moments that are too large, or that the real one lacks, and can choose the wrong order."], "caution": "Some of these results are doubtful; see the notes after them.", "structure": {"cell": {"a": 5.896, "b": 3.402, "c": 5.943, "beta": 108.91}, "sites": [["Ca", "1a", 0, 0, 0], ["Ca", "1e", 0.5, 0.5, 0], ["Np", "1f", 0, 0.5, 0.5], ["Hf", "1g", 0.5, 0, 0.5], ["N", "2m", 0.2527, 0, 0.7158], ["N", "2n", 0.27, 0.5, 0.2857]], "relaxed_in": "r²SCAN", "before_relaxation": {"source": "a calculated one from the Alexandria database", "space_group": "P2/m", "cell": {"a": 5.841, "b": 3.387, "c": 5.958, "beta": 108.57}, "sites": [["Ca", "1a", 0, 0, 0], ["Ca", "1e", 0.5, 0.5, 0], ["Np", "1f", 0, 0.5, 0.5], ["Hf", "1g", 0.5, 0, 0.5], ["N", "2m", 0.2466, 0, 0.7146], ["N", "2n", 0.2645, 0.5, 0.2895]]}}, "values": {"formation_energy_eV_per_atom": -1.646, "energy_above_hull_meV_per_atom": 24, "cohesive_energy_eV_per_atom": 5.9, "band_gap_eV": 0.0, "states_at_fermi_level_per_eV_per_atom": 0.07, "unenhanced_sommerfeld_coefficient_mJ_per_K2_per_mol_of_atoms": 0.17, "density_g_per_cm3": 8.12, "volume_Å3_per_atom": 14.1, "magnetic_order": "antiferromagnetic", "kind_of_order_is_decided_in_this_method": true, "net_moment_μB_per_formula_unit": 0.0, "formation_energy_with_spin_orbit_eV_per_atom": -1.653, "band_gap_with_spin_orbit_eV": 0.0, "states_at_fermi_level_with_spin_orbit_per_eV_per_atom": 0.1, "dimensions_of_bonding": 3, "is_polar": false, "nearest_neighbours_Å": {"Hf–N": 2.23, "Np–N": 2.34, "Ca–N": 2.49}, "neighbours": {"Ca1": "6 N (4 at 2.56 and 2 at 2.59 Å) [CaN₆ octahedron, angles 83 to 97°]", "Ca2": "6 N (2 at 2.49 and 4 at 2.51 Å) [CaN₆ octahedron, angles 82 to 98°]", "Np": "6 N (2 at 2.34 and 4 at 2.35 Å), 2 Np at 3.40 Å and 4 Hf at 3.40 Å [NpN₆ octahedron, angles 83 to 97°]", "Hf": "6 N (2 at 2.23 and 4 at 2.29 Å), 2 Hf at 3.40 Å and 4 Np at 3.40 Å [HfN₆ octahedron, angles 84 to 96°]", "N1": "1 Hf at 2.23 Å, 2 Np at 2.35 Å and 3 Ca (2 at 2.51 and 1 at 2.59 Å)", "N2": "2 Hf at 2.29 Å, 1 Np at 2.34 Å and 3 Ca (1 at 2.49 and 2 at 2.56 Å)"}, "shortest_distances_of_other_pairs_Å": {"Ca–Ca": 3.4, "Ca–Np": 3.42, "Ca–Hf": 3.42}, "lowest_mixture_of_other_formulas": [{"formula": "CaHfN2", "space_group": "R-3m", "share_of_atoms": 0.5, "formation_energy_eV_per_atom": -1.818, "structure_is_from": "the Materials Project"}, {"formula": "CaNpN2", "space_group": "R-3m", "share_of_atoms": 0.5, "formation_energy_eV_per_atom": -1.523, "structure_is_from": "OQMD"}], "energy_above_that_mixture_meV_per_atom": 24}, "notes_on_the_results": {"notes": ["The states at the Fermi level are averaged over about 0.1 eV. Its bands overlap so little that this average may be what gives it most of them, so they and the Sommerfeld coefficient are only rough.", "The formation energy is relative to fcc Ca, α-Np, hcp Hf and N₂ molecules.", "It has no gap, as the valence and conduction bands overlap, by at least 0.05 eV. DFT can miss strong correlation in the 5f bands of neptunium, so the real states at the Fermi level may be quite different.", "With spin–orbit coupling it has no gap, as the valence and conduction bands overlap by at least 0.18 eV. Without it there is none, as they overlap by at least 0.05 eV. The two overlaps come from different k-points, so a change in them needn't all be the coupling's.", "Its bands, in r²SCAN, touch or overlap only slightly, and that functional can close a real gap."]}, "run_times": {"relaxation_and_ground_state": ["The learned potential PET-OMat, first guess at the structure, which DFT may not use (8 atoms): 9 s on 4 vCPUs (AMD EPYC).", "r²SCAN single point, 2 runs (8 atoms): 31 s (384 k-points, light settings) and 48 s (80 k-points, spin-polarised) on 4 vCPUs (Intel Xeon).", "r²SCAN single point, 23 runs (spin-polarised): from 19 s (16 atoms, 216 k-points, light settings) to 19 min (32 atoms, 96 k-points, light settings) on 16 vCPUs, summing to 82 min.", "r²SCAN relaxation, 8 runs (spin-polarised): from 98 s (8 atoms, 336 k-points, 8 steps) to 32 min (16 atoms, 168 k-points, 8 steps) on 16 vCPUs, summing to 1.7 h.", "r²SCAN single point, with its SCF unconverged (16 atoms, 192 k-points, spin-polarised, light settings): 2.7 min on 16 vCPUs (Intel Xeon).", "r²SCAN relaxation, with its SCF unconverged, 4 runs (16 atoms, spin-polarised): from 1.7 min (168 k-points) to 3.4 min (180 k-points) on 16 vCPUs, summing to 9.6 min.", "r²SCAN single point with band energies, 3 runs (16 atoms, 480 k-points, spin-polarised): from 1.9 min (bands at 11 k-points) to 6.1 min (bands at 27 k-points) on 16 vCPUs, summing to 11 min.", "r²SCAN single point with density of states (16 atoms, 108 k-points, 864-point k-mesh for the density of states, spin-polarised): 96 s on 16 vCPUs (Intel Xeon).", "r²SCAN+SOC single point with density of states (16 atoms, 108 k-points, 864-point k-mesh for the density of states): 25 min on 16 vCPUs (Intel Xeon).", "r²SCAN+SOC single point with band energies (16 atoms, 108 k-points, bands at 15 k-points): 5.1 min on 16 vCPUs (AMD EPYC).", "Together these used 65 vCPU-hours."]}}